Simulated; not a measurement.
{"formula": "Ba2B6O9(OH)4", "space_group": "P2_1", "property": "relaxed structure and ground state", "method": {"name": "RPBE", "program": "dft", "in_general": "The crystal is relaxed with density functional theory in a plane-wave PAW code, using RPBE, a GGA functional, with spin. DFT starts from a learned potential's guess (PET-MAD or PET-OMat) where that lies near the starting structure, and from the starting structure too where the guess goes far. A few collinear magnetic orders are tried wherever a moment survives, and the relaxation keeps the starting symmetry unless such an order lowers it. All this is at 0 K, for perfectly ordered crystals, without zero-point energy, spin–orbit coupling, a Hubbard U or long-range dispersion forces."}, "structure": {"cell": {"a": 7.127, "b": 8.896, "c": 8.772, "beta": 101.41}, "sites": [["Ba", "2a", 0.1963, 0, 0.2827], ["Ba", "2a", 0.2399, 0.1453, 0.7667], ["H", "2a", 0.1673, 0.8053, 0.605], ["H", "2a", 0.3255, 0.5411, 0.7427], ["H", "2a", 0.3899, 0.8494, -0.0029], ["H", "2a", 0.4304, 0.2709, 0.2166], ["B", "2a", 0.0746, 0.3599, 0.0615], ["B", "2a", 0.103, 0.3665, 0.3669], ["B", "2a", 0.1348, 0.639, 0.0482], ["B", "2a", 0.3625, 0.5636, 0.4137], ["B", "2a", 0.3595, 0.4684, 0.9677], ["B", "2a", 0.4508, 0.2879, 0.4544], ["O", "2a", 0.008, 0.52, 0.0381], ["O", "2a", 0.0477, 0.2986, 0.2096], ["O", "2a", 0.0601, 0.7793, 0.0726], ["O", "2a", 0.0737, 0.8816, 0.5627], ["O", "2a", 0.173, 0.5263, 0.3655], ["O", "2a", 0.2478, 0.2686, 0.467], ["O", "2a", 0.2689, 0.4628, 0.7971], ["O", "2a", 0.2753, 0.3441, 0.0409], ["O", "2a", 0.3221, 0.6197, 0.0342], ["O", "2a", 0.4187, 0.7145, 0.4109], ["O", "2a", 0.4281, 0.9549, 0.006], ["O", "2a", 0.5044, 0.7172, 0.6888], ["O", "2a", 0.4982, 0.9539, 0.5409]], "relaxed_in": "RPBE", "starting_structure": "a measured one from the Crystallography Open Database", "before_relaxation": {"space_group": "P2_1", "cell": {"a": 6.828, "b": 8.706, "c": 8.441, "beta": 100.61}, "sites": [["Ba", "2a", 0.1963, 0, 0.2814], ["Ba", "2a", 0.2455, 0.1389, 0.7632], ["H", "2a", 0.159, 0.8218, 0.624], ["H", "2a", 0.297, 0.5288, 0.727], ["H", "2a", 0.3889, 0.854, 0.0228], ["H", "2a", 0.462, 0.2608, 0.221], ["B", "2a", 0.0717, 0.3537, 0.0576], ["B", "2a", 0.0959, 0.362, 0.3684], ["B", "2a", 0.1409, 0.6327, 0.0528], ["B", "2a", 0.3545, 0.5709, 0.4089], ["B", "2a", 0.3665, 0.4606, 0.962], ["B", "2a", 0.4591, 0.2935, 0.4518], ["O", "2a", 0.0081, 0.5165, 0.034], ["O", "2a", 0.0356, 0.294, 0.2084], ["O", "2a", 0.0648, 0.7745, 0.0808], ["O", "2a", 0.0788, 0.8725, 0.5539], ["O", "2a", 0.1614, 0.5272, 0.3617], ["O", "2a", 0.2514, 0.2695, 0.4657], ["O", "2a", 0.2666, 0.463, 0.7915], ["O", "2a", 0.2794, 0.3351, 0.0388], ["O", "2a", 0.3353, 0.6125, 0.0419], ["O", "2a", 0.4078, 0.7248, 0.4072], ["O", "2a", 0.4179, 0.9449, 0.0167], ["O", "2a", 0.4869, 0.7213, 0.6898], ["O", "2a", 0.4963, 0.963, 0.5476]]}}, "values": {"volume_Å3_per_atom": 10.9, "density_g_per_cm3": 3.36, "formation_energy_eV_per_atom": -2.125, "band_gap_eV": 5.26, "least_direct_gap_eV": 5.26, "magnetic_order": "none"}, "measured": ["Measured at an unlisted temperature: a = 6.828 Å, b = 8.706 Å, c = 8.441 Å and β = 100.61° (Wang et al., Inorganic Chemistry, 2012; COD 4328246). The relaxed volume is 10.5% larger. In the measured cell, the relaxed fractional coordinates put every atom but H within 0.15 Å of its measured place, and every H within 0.25 Å. A measured place of H is often rough, above all where it was found with X-rays, which hardly see H and put it too near the atom that it is bonded to."], "notes_on_the_results": {"notes": ["Relaxed Ba₂B₆O₉(OH)₄: space group P2_1, 50 atoms in the primitive cell, 10.90 Å³ per atom, 3.36 g/cm³", "Neighbours: Ba1 has 10 O at 2.74 to 3.27 Å [2 more O at 3.83 to 3.93 Å]. Ba2 has 11 O at 2.82 to 3.41 Å [1 more O at 3.73 Å]. H1 has 1 O at 0.97 Å, and faces 1 O at 2.50 Å (O–H···O 152°). H2 and H3 have 1 O at 0.98 Å, and face 1 O at 2.13 to 2.14 Å (O–H···O 163 to 167°). H4 has 1 O at 0.99 Å, and faces 1 O at 1.83 Å (O–H···O 169°). B1, B2, B5 and B6 have 4 O at 1.46 to 1.54 Å. B3 and B4 have 3 O at 1.37 to 1.40 Å. O1, O3 and O6 have 2 B at 1.38 to 1.54 Å (117 to 122° apart) and 2 Ba at 2.74 to 3.03 Å. O2, O5 and O8 have 2 B at 1.37 to 1.51 Å (118 to 128° apart) and 1 Ba at 2.88 to 3.13 Å. O4 has 1 H at 0.97 Å, 1 B at 1.51 Å and 2 Ba at 2.96 and 3.04 Å. O7 and O11 have 1 H at 0.98 Å, 1 B at 1.49 to 1.51 Å and 2 Ba (1 at 2.82 to 2.84 and 1 at 3.22 to 3.27 Å). O9 has 2 B at 1.38 and 1.51 Å (113° apart) and 1 Ba at 3.27 Å. O10 has 2 B at 1.40 and 1.50 Å (123° apart) and 2 Ba at 3.09 and 3.20 Å. O12 has 1 H at 0.99 Å, 1 B at 1.49 Å and 1 Ba at 2.85 Å. O13 has 2 B at 1.39 and 1.52 Å (121° apart) and 2 Ba at 2.83 and 3.41 Å. The shortest Ba–B distance is 3.32 Å.", "DFT ends in this structure both from the starting structure and from a learned potential's guess.", "Formation energy: −2.125 eV per atom, from bcc Ba (space group Im-3m), H₂ molecules, α-rhombohedral B (space group R-3m) and O₂ molecules.", "Magnetism: no moments survive from a start with parallel spins.", "Band gap (RPBE): 5.26 eV, direct, at Γ."]}, "run_times": {"this_calculation": ["The learned potential PET-MAD, first guess at the structure, which DFT may not use (50 atoms): 26 s on 4 vCPUs (AMD EPYC).", "RPBE single point, 3 runs (50 atoms): from 18 s (24 k-points, spin-polarised) to 37 s (72 k-points) on 16 vCPUs (AMD EPYC), summing to 73 s.", "RPBE relaxation, 2 runs (50 atoms): 20 s (12 k-points, 8 steps) and 23 s (24 k-points, 10 steps) on 16 vCPUs.", "RPBE single point with band energies, 2 runs (50 atoms, 24 k-points): 11 s (bands at 5 k-points) and 77 s (bands at 68 k-points) on 16 vCPUs.", "Together these used 56 vCPU-minutes."]}}